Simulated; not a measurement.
{"formula": "Bi7O5F11", "space_group": "C2", "property": "an insulator's gap by GW with its levels iterated, and r²SCAN's screening held", "method": {"name": "evGW₀, starting from the crystal as relaxed in r²SCAN", "program": "VASP 6.6.1; our DFT code", "as_run": ["evGW₀, by VASP on top of our DFT code's G₀W₀, on the structure that r²SCAN relaxed in our DFT code, without spin–orbit coupling or phonons. The levels in G are iterated, while the orbitals and the screening stay r²SCAN's."], "by_quantity": ["band gap, least direct gap: evGW₀"], "in_general": "The quasiparticle levels are put back into the Green's function until they reproduce themselves, while the orbitals and the screening stay r²SCAN's. That suits s and p semiconductors, and fails where r²SCAN's bands are poor. Spin–orbit coupling and phonons are left out. On nine simple solids it missed measured gaps, with phonons' effect removed, by 0.1 eV on average and 0.4 at worst. Our DFT code calculates the first step and VASP the further cycles. Our own scripts extrapolate the first step in plane waves and k-points, add the cycles' change, and interpolate onto denser bands."}, "notes": ["evGW₀, by VASP on top of our DFT code's G₀W₀, on the structure that r²SCAN relaxed in our DFT code, without spin–orbit coupling or phonons. The levels in G are iterated, while the orbitals and the screening stay r²SCAN's."], "values": {"band_gap_by_evGW₀_in_eV": 6.24, "least_direct_gap_by_evGW₀_in_eV": 6.28}, "structure": {"cell": {"a": 13.547, "b": 5.536, "c": 9.178, "beta": 95.73}, "sites": [["Bi", "2a", 0, 0, 0], ["Bi", "4c", 0.0693, 0.6078, 0.7119], ["Bi", "4c", 0.1251, 0.0232, 0.4206], ["Bi", "4c", 0.193, 0.5953, 0.1392], ["O", "2b", 0, 0.8096, 0.5], ["O", "4c", 0.0573, 0.8233, 0.2257], ["O", "4c", 0.107, 0.7295, 0.9499], ["F", "2b", 0, 0.3037, 0.5], ["F", "4c", 0.0578, 0.3321, 0.2169], ["F", "4c", 0.1418, 0.972, 0.6918], ["F", "4c", 0.179, 0.2434, 0.981], ["F", "4c", 0.1894, 0.6587, 0.4643], ["F", "4c", 0.2439, 0.9671, 0.2419]], "relaxed_in": "r²SCAN", "starting_structure": "a measured one from the Crystallography Open Database"}, "notes_on_the_results": {"notes": ["Band gap by evGW₀: 6.24 eV, indirect, from the zone-boundary point k = (0, 0, 0.5) to the zone-boundary point k = (1, 0, 0). The least direct gap is 6.28 eV, at the zone-boundary point k = (0, 0, 0.5). Other k-points, in another valley or along a flat band, lie so near an edge in energy that whether the gap is direct is too close to tell. Taken at face value, the valence band is 0.01 eV lower at the zone-boundary point k = (0.5, 0.5, −0.5) than at the zone-boundary point k = (0, 0, 0.5), and the conduction band is 0.04 eV higher at the zone-boundary point k = (0, 0, 0.5) than at the zone-boundary point k = (1, 0, 0). Here k is in the reciprocal axes of the conventional cell.", "Between the two edge states r²SCAN gives a gap of 4.55 eV, one step of GW from it gives 6.03 and evGW₀ gives 6.24.", "One step keeps only the share Z of the correction, 0.78 at the top and 0.84 at the bottom, and iterating the levels restores part of the rest.", "Convergence: the first step is our DFT code's, extrapolated in its k-mesh and basis, with a remainder that is fitted to higher cutoffs in small cells. What the cycles add to it is VASP's, on 4 k-points with the screening cut off at 100 eV. The numerical error is about ±0.12 eV, its largest part from the first step's extrapolations.", "Spin–orbit coupling narrows r²SCAN's gap by 0.59 eV, which isn't included."], "on_the_method": {"caveats": ["The numerical error is about ±0.12 eV, its largest part from the first step's extrapolations."], "uncertainty_of_the_calculation": {"band gap": "0.12 eV"}}}, "run_times": {"this_calculation": ["Our DFT code, G₀W₀@r²SCAN quasiparticle energies with their ground state, 3 runs (23 atoms): from 27 s (4 k-points, 971 bands, 105 eV screening cutoff) to 78 s (4 k-points, 1,782 bands, 165 eV screening cutoff) on 16 vCPUs (Intel Xeon), summing to 2.3 min.", "Our DFT code, G₀W₀@r²SCAN quasiparticle energies with their ground state, 2 runs (23 atoms): 59 s (4 k-points, 3,394 bands, 260 eV screening cutoff) and 87 s (24 k-points, 884 bands, 100 eV screening cutoff) on 60 vCPUs (AMD EPYC).", "Our DFT code, G₀W₀@r²SCAN quasiparticle energies with their ground state (23 atoms, 4 k-points, 884 bands, 100 eV screening cutoff): 32 s on 4 vCPUs (AMD EPYC).", "Our DFT code, r²SCAN single point with band energies, 2 runs (23 atoms, 30 k-points): 16 s (bands at 8 k-points) and 16 s (bands at 3 k-points) on 4 vCPUs (AMD EPYC).", "Our DFT code, r²SCAN+SOC single point with band energies (23 atoms, 30 k-points, with a search for the band edges over many further k-points): 83 s on 16 vCPUs (Intel Xeon)."]}}